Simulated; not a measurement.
{"formula": "Ba3SrNb2O9", "space_group": "P6_3/mmc", "property": "band gap", "method": {"name": "HSE06, without phonons or spin–orbit coupling, but for the values that name the coupling", "program": "dft"}, "notes": ["The remaining notes are on the crystal's structure and ground state.", "A real form can lie above another if it is made at high pressure or temperature. DFT can also misrank two forms, as r²SCAN puts rutile above anatase, and hcp Co above bcc."], "structure": {"cell": {"a": 6.022, "c": 15.871}, "sites": [["Ba", "2b", 0, 0, 0.25], ["Ba", "4f", "1/3", "2/3", 0.1257], ["Sr", "2a", 0, 0, 0], ["Nb", "4f", "1/3", "2/3", 0.6559], ["O", "6h", 0.5167, 0.0334, 0.25], ["O", "12k", 0.1728, 0.3456, 0.6026]], "relaxed_in": "r²SCAN", "starting_structure": "a calculated one from the Materials Project"}, "values": {"band_gap_eV": 4.96, "gap_type": "direct", "valence_top_at": "Γ", "conduction_bottom_at": "Γ", "least_direct_gap_eV": 4.96, "band_gap_with_spin_orbit_eV": 4.95}, "ground_state": {"method": "r²SCAN", "program": "dft", "energy_above_hull_meV_per_atom": 13, "band_gap_eV": 3.94, "magnetic_order": "none"}, "notes_on_the_results": {"notes": ["The gap with spin–orbit coupling is HSE06's, less the 0.01 eV that the coupling takes from the gap in r²SCAN on this structure.", "The remaining notes are on the crystal's structure and ground state.", "The crystal lies 13 meV per atom above another structure of this formula, a measured one (COD 2020161) in space group P6_3/m."], "on_the_method": {"known_error": "In our tests on 35 oxides of early transition metals to which it gave over 4 eV, HSE06's gap was always wider than the measured one, mostly an edge of absorption, by 1.0 eV on average."}}, "run_times": {"this_property": ["HSE06 single point with band energies (30 atoms, 18 k-points, bands at 3 k-points): 44 s on 16 vCPUs (AMD EPYC).", "r²SCAN+SOC single point with band energies (30 atoms, 32 k-points, with a search for the band edges over many further k-points): 24 s on 16 vCPUs (AMD EPYC).", "Together these used 18 vCPU-minutes.", "Of these, the runs added for a study of the band edges with spin–orbit coupling (methods run: r²SCAN+SOC) used 6.4 vCPU-minutes.", "A calculation may also rest on runs that weren't added for it."]}}